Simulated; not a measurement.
{"formula": "U2Ni2Sn", "space_group": "P4/mbm", "property": "Mössbauer parameters", "of": {"nucleus": "119Sn"}, "method": {"name": "r²SCAN", "program": "dft", "known_error": "In our tests its isomer shifts missed 27 measured ones by 0.12 mm/s on average, and its splittings were typically a quarter off, and too large for tin(II)."}, "notes": ["The parameters are for atoms at rest. Velocities are for the γ ray of 23.87 keV. The splitting has the sign of eQVzz, for the excited level's tabulated quadrupole moment Q of −132 mb (Stone, IAEA, INDC(NDS)-0833, 2021).", "The hyperfine field rests on the calculated magnetic order, leaves out its orbital and dipolar parts, and isn't given as a value. At Sb in Pd₂MnSb it was 15% too large (Phys. Rev. C 13, OSTI 7362589).", "The isomer shift is against CaSnO₃ or SnO₂, from the density at the nucleus by a straight line that is fitted to the measured shifts of 27 sites. How well it ranks similar crystals hasn't been tested.", "Spin–orbit coupling is left out, which can move the gradients at and beside U and Sn. In our tests it moved some heavy elements' by next to nothing, and Bi's in Bi₂Se₃ by over half.", "The gradients are those of the magnetic state, whose order, uneven filling of the orbitals or slight distortion can give a site a gradient or an asymmetry that the structure's symmetry forbids.", "A range runs over a site's atoms, which the magnetic state makes differ.", "The remaining notes are on the crystal's structure and ground state.", "A partly filled 5f shell has several states in r²SCAN, and a calculation can end in one that is up to 0.1 eV per atom above the lowest, with another gap and another ranking of the magnetic orders. In our tests, r²SCAN's volumes for metals with moments on uranium ran from 4% too small to 7% too large.", "DFT can miss strong correlation in the 5f bands of uranium, so the real states at the Fermi level may be quite different.", "r²SCAN can give a metal moments that are too large, or that the real one lacks, and can choose the wrong order."], "caution": "The crystal's structure or ground state is in some doubt; see the notes after the results.", "structure": {"cell": {"a": 7.374, "c": 3.619}, "sites": [["U", "4g", 0.1747, 0.6747, 0], ["Ni", "4h", 0.3762, 0.8762, 0.5], ["Sn", "2b", 0, 0, 0.5]], "relaxed_in": "r²SCAN", "starting_structure": "a calculated one from the Materials Project"}, "values": {"sites": {"Sn": {"isomer_shift_mm_per_s": 1.79, "quadrupole_splitting_mm_per_s": {"from": -0.38, "to": -0.37}, "Vzz_1e21_V_per_m2": {"from": 4.44, "to": 4.63}, "asymmetry": 0, "Vzz_axis": "along c", "contact_hyperfine_field_T": null}}}, "ground_state": {"method": "r²SCAN", "program": "dft", "energy_above_hull_meV_per_atom": 67, "magnetic_order": "antiferromagnetic"}, "notes_on_the_results": {"notes": ["At Sn the calculation gives a contact hyperfine field of zero.", "By Löwdin's projections, Sn's valence shell holds 1.24 s and 2.73 p electrons, of which the p orbital along the axis of Vzz holds 0.86 electrons, and the two across it 0.94 each on average. These counts move charge from anions to cations, so they compare only between sites with like neighbours, and to about 0.03 electron. In our tests an imbalance of under 0.2 electron followed the gradient poorly. In a few test crystals an s electron was worth about +3.6 mm/s of shift, and a p electron −0.4.", "The remaining notes are on the crystal's structure and ground state.", "The ground state's moments on uranium are the spins alone, without the orbital moments that spin–orbit coupling brings. The real moments on uranium, and their order, may be quite different, and in many such metals they vanish.", "The pattern of the opposed spins is in doubt, since the order that was lowest in rougher runs seems to lack a change of structure by which the ground state gained.", "Spin–orbit coupling takes the ground state's density of states at the Fermi level from 0.80 to 0.96 per eV per atom. So large a change may come from a sharp peak, and is then unreliable."]}, "run_times": {"this_property": ["r²SCAN single point with electric field gradients, 2 runs (20 atoms, spin-polarised): 2.6 min (256 k-points) and 5.6 min (500 k-points) on 16 vCPUs (AMD EPYC).", "r²SCAN single point (20 atoms, 256 k-points, spin-polarised): 2.1 min on 16 vCPUs (AMD EPYC).", "Together these used 2.8 vCPU-hours."]}}